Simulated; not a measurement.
{"formula": "KBr", "space_group": "Fm-3m", "property": "relaxed structure and ground state", "method": {"name": "rev-vdW-DF2", "program": "VASP 6.6.1", "in_general": "The crystal is relaxed with density functional theory in VASP, a plane-wave PAW code, using rev-vdW-DF2, a nonlocal van der Waals functional, with spin. DFT starts from a learned potential's guess (PET-MAD or PET-OMat) where that lies near the starting structure, and from the starting structure too where the guess goes far. A few collinear magnetic orders are tried wherever a moment survives, and the relaxation keeps the starting symmetry unless such an order lowers it. All this is at 0 K, for perfectly ordered crystals, without zero-point energy, spin–orbit coupling or a Hubbard U. VASP gives the energies, forces and stresses, and our own optimiser moves the atoms and the cell, with the stress corrected for the finite cutoff."}, "values": {"volume_Å3_per_atom": 35.44, "density_g_per_cm3": 2.79, "formation_energy_eV_per_atom": -1.81, "band_gap_eV": 4.29, "least_direct_gap_eV": 4.29, "magnetic_order": "none"}, "structure": {"cell": {"a": 6.57}, "sites": [["K", "4a", 0, 0, 0], ["Br", "4b", 0.5, 0.5, 0.5]], "relaxed_in": "rev-vdW-DF2", "starting_structure": "a measured one from the Crystallography Open Database", "before_relaxation": {"space_group": "Fm-3m", "cell": {"a": 6.585}, "sites": [["K", "4a", 0, 0, 0], ["Br", "4b", 0.5, 0.5, 0.5]]}}, "measured": ["Measured at an unlisted temperature: a = 6.600 Å (Wyckoff, Crystal Structures, volume 1, 1963; COD 9008650). The relaxed volume is 1.4% smaller.", "The calculation began from the structure of COD 9009734 (the Crystallography Open Database).", "That cell is probably in kX units, and so 0.2% too short, which makes its volume 0.6% too small."], "notes_on_the_results": {"notes": ["Relaxed KBr: space group Fm-3m, 2 atoms in the primitive cell, 35.44 Å³ per atom, 2.79 g/cm³", "Neighbours: K has 6 Br at 3.28 Å [KBr₆ octahedron]. Br has 6 K at 3.28 Å.", "Formation energy: −1.810 eV per atom, from bcc K (space group Im-3m) and solid Br₂ (space group Cmce).", "Magnetism: no moments survive from a start with parallel spins.", "Band gap (rev-vdW-DF2): 4.29 eV, direct, at Γ."]}, "run_times": {"this_calculation": ["VASP, rev-vdW-DF2 single point (2 atoms, 4×4×4 k-mesh, spin-polarised, light settings): 7 s on 16 vCPUs (AMD EPYC).", "The learned potential PET-OMat, finite-difference Hessian to precondition DFT's relaxation, 2 runs (2 atoms): 9 to 10 s each on 4 vCPUs (AMD EPYC).", "VASP, rev-vdW-DF2 relaxation, 2 runs (2 atoms, 3 steps): 27 s (4×4×4 k-mesh) and 27 s (7×7×7 k-mesh) on 16 vCPUs (AMD EPYC).", "VASP, rev-vdW-DF2 single point with band energies (2 atoms, 5×5×5 k-mesh, bands at 49 k-points): 24 s on 16 vCPUs (AMD EPYC).", "Together these used 24 vCPU-minutes."]}}